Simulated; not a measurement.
{"material": "amorphous B₀.₆Y₀.₄O₁.₅ on 4H-SiC", "family": "amorphous insulators on GaN and silicon carbide", "design": {"channel": "4H-SiC", "host": "B", "guest": "Y", "share": 0.4, "nitrogen": 0}, "what": "one periodic stack of amorphous B₀.₆Y₀.₄O₁.₅ and 4H-SiC(0001), with two interfaces", "formula": "Y17B25C120H24O75Si120", "method": "Quenched from the melt with the learned potential PET-MAD, and partly relaxed in r²SCAN with the channel's inner planes held. The barriers use this stack's line-up, HSE06 edges for the channel, and dielectric-dependent PBE0 edges for the vibrating glass. The channel is two mirrored halves, whose backs are capped with hydrogen and face each other across a gap.", "check_against_measurements": {"summary": "Barriers for holes were compared with 18 photoemission values from three groups, mostly of simple oxides on GaN. A change of insulator within one group's values was 0.63 eV off, against 1.03 eV for predicting no change, but among the metal oxides alone it was hardly better than predicting no change. Barriers for electrons failed the same check (1.6 eV off, no better than no change), and oxynitrides, the interface's own dipole and the other properties are unchecked.", "properties": {"barrier for holes": {"bar": "missed, with an error in a change of 0.63 eV, where 0.5 was allowed and predicting no change gives 1.03", "least_change_taken_as_resolved": "0.65 eV"}}, "failed": {"barrier for electrons": "an error in a change of 1.63 eV, against a bar of 0.50 and 1.60 for predicting no change"}}, "known_limit": "Against 12 measured cases on GaN and SiC, ten of this method's conduction edges were within about 0.8 eV, as often high as low. MgO's was about 3 eV too low, and that of an oxide of Al and Ti 1.5 eV too high. So a change in the barrier for electrons between insulators was no better than predicting none.", "caveats": ["By our own rule, a cell is partly crystallised if its cations' strongest Bragg peak is over half a perfect crystal's. Glassy ones have 0.15 to 0.4 of it, and some lie between.", "The hybrid's gaps of these glasses can miss those of real films by about 2 eV either way. Silica's is 9.9 eV against a measured 8.9 (Afanas'ev and Stesmans, 2000), and MgO's barriers on GaN are 2.3 eV for holes and 0.1 for electrons, against a measured 1.2 and 2.8 (Supardan and colleagues, 2019)."], "quench_ps": 13.8, "partly_crystallised": false, "strongest_bragg_peak_of_the_cations": 0.212, "barriers_ev": {"electrons": 1.763, "holes": 2.85}, "r2scan_gap_at_one_k_point_ev": 2.35, "largest_force_left_ev_angstrom": 0.182, "structure_from_learned_potential": {"lattice_angstrom": [[9.228, 5.328, 0.0], [-9.228, 5.328, 0.0], [0.0, 0.0, 44.98]], "sites_fractional": [["Si", 0.0035, 0.5002, 0.6112], ["Si", 0.1708, 0.834, 0.6071], ["Si", 0.0005, 0.9956, 0.61], ["Si", 0.1725, 0.3357, 0.6095], ["Si", 0.3325, 0.6673, 0.6119], ["Si", 0.3351, 0.1663, 0.6075], ["Si", 0.5078, 0.5014, 0.6071], ["Si", 0.6648, 0.8366, 0.6126], ["Si", 0.4956, 0.0066, 0.6105], ["Si", 0.6691, 0.3388, 0.6087], ["Si", 0.8422, 0.6757, 0.6094], ["Si", 0.8309, 0.1638, 0.6105], ["C", 0.1672, 0.664, 0.5951], ["C", 0.3349, 0.0023, 0.5937], ["C", 0.1667, 0.1659, 0.5961], ["C", 0.3391, 0.5032, 0.596], ["C", 0.4988, 0.8381, 0.5976], ["C", 0.5018, 0.3335, 0.5938], ["C", 0.6715, 0.6724, 0.5962], ["C", 0.8338, 0.9989, 0.5966], ["C", 0.6664, 0.1692, 0.5964], ["C", 0.8375, 0.5042, 0.5965], ["C", 0.0043, 0.8359, 0.5938], ["C", 0.0011, 0.3322, 0.5966], ["Si", 0.1666, 0.6655, 0.5535], ["Si", 0.334, 0.0002, 0.5525], ["Si", 0.1659, 0.1661, 0.5535], ["Si", 0.3341, 0.501, 0.5536], ["Si", 0.4995, 0.8344, 0.5545], ["Si", 0.5003, 0.3331, 0.5525], ["Si", 0.6679, 0.6686, 0.5537], ["Si", 0.8332, 0.9995, 0.5541], ["Si", 0.6663, 0.1667, 0.5538], ["Si", 0.8346, 0.5011, 0.5538], ["Si", 0.0004, 0.8337, 0.5527], ["Si", 0.0001, 0.3332, 0.554], ["C", 0.1667, 0.5, 0.5394], ["C", 0.3333, 0.8333, 0.5394], ["C", 0.1667, 1.0, 0.5394], ["C", 0.3333, 0.3333, 0.5394], ["C", 0.5, 0.6667, 0.5394], ["C", 0.5, 0.1667, 0.5394], ["C", 0.6667, 0.5, 0.5394], ["C", 0.8333, 0.8333, 0.5394], ["C", 0.6667, 1.0, 0.5394], ["C", 0.8333, 0.3333, 0.5394], ["C", 0.0, 0.6667, 0.5394], ["C", 0.0, 0.1667, 0.5394], ["Si", 0.1667, 0.5, 0.4973], ["Si", 0.3333, 0.8333, 0.4973], ["Si", 0.1667, 1.0, 0.4973], ["Si", 0.3333, 0.3333, 0.4973], ["Si", 0.5, 0.6667, 0.4973], ["Si", 0.5, 0.1667, 0.4973], ["Si", 0.6667, 0.5, 0.4973], ["Si", 0.8333, 0.8333, 0.4973], ["Si", 0.6667, 1.0, 0.4973], ["Si", 0.8333, 0.3333, 0.4973], ["Si", 0.0, 0.6667, 0.4973], ["Si", 0.0, 0.1667, 0.4973], ["C", 0.1667, 0.6667, 0.4833], ["C", 0.3333, 0.0, 0.4833], ["C", 0.1667, 0.1667, 0.4833], ["C", 0.3333, 0.5, 0.4833], ["C", 0.5, 0.8333, 0.4833], ["C", 0.5, 0.3333, 0.4833], ["C", 0.6667, 0.6667, 0.4833], ["C", 0.8333, 0.0, 0.4833], ["C", 0.6667, 0.1667, 0.4833], ["C", 0.8333, 0.5, 0.4833], ["C", 0.0, 0.8333, 0.4833], ["C", 0.0, 0.3333, 0.4833], ["Si", 0.1667, 0.6667, 0.4413], ["Si", 0.3333, 0.0, 0.4413], ["Si", 0.1667, 0.1667, 0.4413], ["Si", 0.3333, 0.5, 0.4413], ["Si", 0.5, 0.8333, 0.4413], ["Si", 0.5, 0.3333, 0.4413], ["Si", 0.6667, 0.6667, 0.4413], ["Si", 0.8333, 0.0, 0.4413], ["Si", 0.6667, 0.1667, 0.4413], ["Si", 0.8333, 0.5, 0.4413], ["Si", 0.0, 0.8333, 0.4413], ["Si", 0.0, 0.3333, 0.4413], ["C", 1.0, 0.5, 0.4274], ["C", 0.1667, 0.8333, 0.4274], ["C", 0.0, 0.0, 0.4274], ["C", 0.1667, 0.3333, 0.4274], ["C", 0.3333, 0.6667, 0.4274], ["C", 0.3333, 0.1667, 0.4274], ["C", 0.5, 0.5, 0.4274], ["C", 0.6667, 0.8333, 0.4274], ["C", 0.5, 1.0, 0.4274], ["C", 0.6667, 0.3333, 0.4274], ["C", 0.8333, 0.6667, 0.4274], ["C", 0.8333, 0.1667, 0.4274], ["Si", 1.0, 0.5, 0.3853], ["Si", 0.1667, 0.8333, 0.3853], ["Si", 0.0, 0.0, 0.3853], ["Si", 0.1667, 0.3333, 0.3853], ["Si", 0.3333, 0.6667, 0.3853], ["Si", 0.3333, 0.1667, 0.3853], ["Si", 0.5, 0.5, 0.3853], ["Si", 0.6667, 0.8333, 0.3853], ["Si", 0.5, 1.0, 0.3853], ["Si", 0.6667, 0.3333, 0.3853], ["Si", 0.8333, 0.6667, 0.3853], ["Si", 0.8333, 0.1667, 0.3853], ["C", 0.1667, 0.6667, 0.3713], ["C", 0.3333, 0.0, 0.3713], ["C", 0.1667, 0.1667, 0.3713], ["C", 0.3333, 0.5, 0.3713], ["C", 0.5, 0.8333, 0.3713], ["C", 0.5, 0.3333, 0.3713], ["C", 0.6667, 0.6667, 0.3713], ["C", 0.8333, 0.0, 0.3713], ["C", 0.6667, 0.1667, 0.3713], ["C", 0.8333, 0.5, 0.3713], ["C", 0.0, 0.8333, 0.3713], ["C", 0.0, 0.3333, 0.3713], ["H", 0.1667, 0.6667, 0.3475], ["H", 0.3333, 0.0, 0.3475], ["H", 0.1667, 0.1667, 0.3475], ["H", 0.3333, 0.5, 0.3475], ["H", 0.5, 0.8333, 0.3475], ["H", 0.5, 0.3333, 0.3475], ["H", 0.6667, 0.6667, 0.3475], ["H", 0.8333, 0.0, 0.3475], ["H", 0.6667, 0.1667, 0.3475], ["H", 0.8333, 0.5, 0.3475], ["H", 0.0, 0.8333, 0.3475], ["H", 0.0, 0.3333, 0.3475], ["Si", 0.9964, 0.4989, 0.0019], ["Si", 0.1641, 0.83, 0.0002], ["Si", 0.0017, 0.0041, 0.9985], ["Si", 0.171, 0.3387, 0.0008], ["Si", 0.3278, 0.6718, 0.0011], ["Si", 0.3334, 0.1636, 0.0007], ["Si", 0.4928, 0.5018, 0.0018], ["Si", 0.6675, 0.8388, 0.9978], ["Si", 0.4965, 0.0038, 0.0002], ["Si", 0.6661, 0.3402, 0.0002], ["Si", 0.8238, 0.6686, 0.9963], ["Si", 0.8368, 0.1754, 0.0005], ["C", 0.1609, 0.6651, 0.0155], ["C", 0.3302, 0.9982, 0.0151], ["C", 0.1691, 0.1696, 0.0133], ["C", 0.3308, 0.5057, 0.0153], ["C", 0.5, 0.8381, 0.0128], ["C", 0.4978, 0.3352, 0.014], ["C", 0.6616, 0.6697, 0.0135], ["C", 0.8337, 0.0054, 0.0128], ["C", 0.667, 0.1713, 0.0132], ["C", 0.8314, 0.5046, 0.0135], ["C", 0.9966, 0.8338, 0.012], ["C", 0.0022, 0.335, 0.0148], ["Si", 0.1655, 0.6663, 0.0567], ["Si", 0.3324, 0.9993, 0.0564], ["Si", 0.167, 0.1667, 0.0557], ["Si", 0.3329, 0.5013, 0.0566], ["Si", 0.5005, 0.8342, 0.0554], ["Si", 0.4999, 0.3337, 0.0561], ["Si", 0.6662, 0.6677, 0.0555], ["Si", 0.8333, 0.0007, 0.0553], ["Si", 0.6669, 0.1674, 0.0558], ["Si", 0.8329, 0.5017, 0.0556], ["Si", 0.9989, 0.8329, 0.0548], ["Si", 0.0005, 0.3332, 0.0565], ["C", 0.1667, 0.5, 0.0699], ["C", 0.3333, 0.8333, 0.0699], ["C", 0.1667, 1.0, 0.0699], ["C", 0.3333, 0.3333, 0.0699], ["C", 0.5, 0.6667, 0.0699], ["C", 0.5, 0.1667, 0.0699], ["C", 0.6667, 0.5, 0.0699], ["C", 0.8333, 0.8333, 0.0699], ["C", 0.6667, 1.0, 0.0699], ["C", 0.8333, 0.3333, 0.0699], ["C", 0.0, 0.6667, 0.0699], ["C", 0.0, 0.1667, 0.0699], ["Si", 0.1667, 0.5, 0.112], ["Si", 0.3333, 0.8333, 0.112], ["Si", 0.1667, 1.0, 0.112], ["Si", 0.3333, 0.3333, 0.112], ["Si", 0.5, 0.6667, 0.112], ["Si", 0.5, 0.1667, 0.112], ["Si", 0.6667, 0.5, 0.112], ["Si", 0.8333, 0.8333, 0.112], ["Si", 0.6667, 1.0, 0.112], ["Si", 0.8333, 0.3333, 0.112], ["Si", 0.0, 0.6667, 0.112], ["Si", 0.0, 0.1667, 0.112], ["C", 0.1667, 0.6667, 0.126], ["C", 0.3333, 0.0, 0.126], ["C", 0.1667, 0.1667, 0.126], ["C", 0.3333, 0.5, 0.126], ["C", 0.5, 0.8333, 0.126], ["C", 0.5, 0.3333, 0.126], ["C", 0.6667, 0.6667, 0.126], ["C", 0.8333, 0.0, 0.126], ["C", 0.6667, 0.1667, 0.126], ["C", 0.8333, 0.5, 0.126], ["C", 0.0, 0.8333, 0.126], ["C", 0.0, 0.3333, 0.126], ["Si", 0.1667, 0.6667, 0.1679], ["Si", 0.3333, 0.0, 0.1679], ["Si", 0.1667, 0.1667, 0.1679], ["Si", 0.3333, 0.5, 0.1679], ["Si", 0.5, 0.8333, 0.1679], ["Si", 0.5, 0.3333, 0.1679], ["Si", 0.6667, 0.6667, 0.1679], ["Si", 0.8333, 0.0, 0.1679], ["Si", 0.6667, 0.1667, 0.1679], ["Si", 0.8333, 0.5, 0.1679], ["Si", 0.0, 0.8333, 0.1679], ["Si", 0.0, 0.3333, 0.1679], ["C", 1.0, 0.5, 0.1818], ["C", 0.1667, 0.8333, 0.1818], ["C", 0.0, 0.0, 0.1818], ["C", 0.1667, 0.3333, 0.1818], ["C", 0.3333, 0.6667, 0.1818], ["C", 0.3333, 0.1667, 0.1818], ["C", 0.5, 0.5, 0.1818], ["C", 0.6667, 0.8333, 0.1818], ["C", 0.5, 1.0, 0.1818], ["C", 0.6667, 0.3333, 0.1818], ["C", 0.8333, 0.6667, 0.1818], ["C", 0.8333, 0.1667, 0.1818], ["Si", 1.0, 0.5, 0.2239], ["Si", 0.1667, 0.8333, 0.2239], ["Si", 0.0, 0.0, 0.2239], ["Si", 0.1667, 0.3333, 0.2239], ["Si", 0.3333, 0.6667, 0.2239], ["Si", 0.3333, 0.1667, 0.2239], ["Si", 0.5, 0.5, 0.2239], ["Si", 0.6667, 0.8333, 0.2239], ["Si", 0.5, 1.0, 0.2239], ["Si", 0.6667, 0.3333, 0.2239], ["Si", 0.8333, 0.6667, 0.2239], ["Si", 0.8333, 0.1667, 0.2239], ["C", 0.1667, 0.6667, 0.2379], ["C", 0.3333, 0.0, 0.2379], ["C", 0.1667, 0.1667, 0.2379], ["C", 0.3333, 0.5, 0.2379], ["C", 0.5, 0.8333, 0.2379], ["C", 0.5, 0.3333, 0.2379], ["C", 0.6667, 0.6667, 0.2379], ["C", 0.8333, 0.0, 0.2379], ["C", 0.6667, 0.1667, 0.2379], ["C", 0.8333, 0.5, 0.2379], ["C", 0.0, 0.8333, 0.2379], ["C", 0.0, 0.3333, 0.2379], ["H", 0.1667, 0.6667, 0.2617], ["H", 0.3333, 0.0, 0.2617], ["H", 0.1667, 0.1667, 0.2617], ["H", 0.3333, 0.5, 0.2617], ["H", 0.5, 0.8333, 0.2617], ["H", 0.5, 0.3333, 0.2617], ["H", 0.6667, 0.6667, 0.2617], ["H", 0.8333, 0.0, 0.2617], ["H", 0.6667, 0.1667, 0.2617], ["H", 0.8333, 0.5, 0.2617], ["H", 0.0, 0.8333, 0.2617], ["H", 0.0, 0.3333, 0.2617], ["O", 0.4987, 0.7728, 0.9075], ["B", 0.6142, 0.3348, 0.9354], ["Y", 0.2069, 0.8523, 0.8236], ["O", 0.18, 0.9453, 0.8675], ["B", 0.3208, 0.4446, 0.9492], ["O", 0.651, 0.4467, 0.917], ["O", 0.4573, 0.4884, 0.9653], ["B", 0.3041, 0.1283, 0.7809], ["O", 0.6547, 0.8426, 0.6484], ["O", 0.0277, 0.832, 0.6861], ["O", 0.617, 0.877, 0.8609], ["O", 0.6112, 0.1133, 0.7243], ["B", 0.9678, 0.1668, 0.788], ["O", 0.1795, 0.8134, 0.9645], ["Y", 0.8623, 0.0254, 0.9329], ["O", 0.3364, 0.5924, 0.7063], ["O", 0.8397, 0.1512, 0.7777], ["B", 0.3525, 0.7139, 0.7197], ["Y", 0.2286, 0.2874, 0.8189], ["O", 0.0091, 0.495, 0.6479], ["O", 0.2381, 0.4728, 0.7946], ["O", 0.0905, 0.6172, 0.8596], ["B", 0.8882, 0.7079, 0.8345], ["Y", 0.6185, 0.4098, 0.8685], ["O", 0.2806, 0.4605, 0.8574], ["O", 0.666, 0.346, 0.9639], ["Y", 0.5253, 0.2629, 0.7303], ["B", 0.1129, 0.9954, 0.8811], ["O", 0.661, 0.3548, 0.6455], ["O", 0.5292, 0.5513, 0.8764], ["O", 0.2148, 0.0484, 0.8031], ["B", 0.5529, 0.2793, 0.798], ["O", 0.1677, 0.2699, 0.7042], ["O", 0.0026, 0.4351, 0.8079], ["O", 0.0358, 0.0462, 0.8913], ["O", 0.9619, 0.6009, 0.7381], ["Y", 0.1605, 0.6962, 0.6761], ["O", 0.3871, 0.3153, 0.8567], ["O", 0.1951, 0.6967, 0.9212], ["O", 0.4182, 0.2688, 0.793], ["O", 0.8684, 0.7034, 0.6457], ["B", 0.9695, 0.834, 0.6597], ["O", 0.0064, 0.0193, 0.963], ["O", 0.6103, 0.8667, 0.7263], ["O", 0.7974, 0.3515, 0.726], ["O", 0.3714, 0.8926, 0.7815], ["O", 0.5288, 0.4872, 0.6438], ["B", 0.9495, 0.5356, 0.8607], ["B", 0.3964, 0.4461, 0.8651], ["O", 0.8293, 0.1546, 0.705], ["B", 0.6121, 0.8309, 0.89], ["O", 0.5178, 0.1941, 0.9256], ["O", 0.1914, 0.666, 0.795], ["B", 0.6432, 0.7859, 0.7445], ["B", 0.7555, 0.2085, 0.7188], ["Y", 0.2851, 0.6397, 0.8861], ["O", 0.7448, 0.8519, 0.8998], ["O", 0.3589, 0.8255, 0.7048], ["Y", 0.8542, 0.9923, 0.8547], ["Y", 0.3652, 0.4425, 0.6803], ["O", 0.3533, 0.1517, 0.9644], ["B", 0.5705, 0.5276, 0.7429], ["B", 0.1407, 0.5176, 0.8002], ["O", 0.6215, 0.0277, 0.8243], ["B", 0.3952, 0.0911, 0.6623], ["O", 0.3737, 0.0938, 0.6915], ["B", 0.8764, 0.2965, 0.8922], ["B", 0.5327, 0.9185, 0.8432], ["O", 0.8573, 0.2098, 0.9622], ["B", 0.9372, 0.4774, 0.726], ["Y", 0.613, 0.9618, 0.682], ["O", 0.1855, 0.3386, 0.6457], ["O", 0.4801, 0.0317, 0.6485], ["Y", 0.6053, 0.9913, 0.7679], ["O", 0.9836, 0.9117, 0.7449], ["O", 0.8164, 0.1551, 0.6465], ["O", 0.3892, 0.8461, 0.8481], ["O", 0.9987, 0.9674, 0.6466], ["O", 0.6795, 0.8518, 0.9615], ["O", 0.9844, 0.4734, 0.9655], ["B", 0.2978, 0.7522, 0.7746], ["O", 0.0473, 0.4636, 0.7126], ["O", 0.6349, 0.3457, 0.8226], ["Y", 0.7913, 0.2641, 0.8142], ["O", 0.4898, 0.0252, 0.9637], ["O", 0.9647, 0.7214, 0.8096], ["O", 0.6016, 0.2107, 0.7796], ["O", 0.7883, 0.6601, 0.9616], ["O", 0.6486, 0.4777, 0.7569], ["O", 0.3184, 0.684, 0.7507], ["Y", 0.0005, 0.3022, 0.6743], ["Y", 0.6086, 0.6369, 0.929], ["O", 0.6518, 0.6698, 0.7324], ["O", 0.8634, 0.3796, 0.8682], ["O", 0.3211, 0.6582, 0.6478], ["O", 0.1842, 0.8421, 0.6425], ["O", 0.9765, 0.1536, 0.8198], ["O", 0.4271, 0.4366, 0.7365], ["O", 0.3088, 0.6792, 0.9653], ["O", 0.5565, 0.3997, 0.6885], ["O", 0.9141, 0.3672, 0.9191], ["O", 0.1925, 0.3578, 0.9643], ["B", 0.9196, 0.3511, 0.949], ["O", 0.3409, 0.4922, 0.9218], ["Y", 0.8667, 0.71, 0.762], ["Y", 0.2076, 0.4157, 0.7434], ["B", 0.2258, 0.7282, 0.9494], ["O", 0.8525, 0.5853, 0.8542], ["O", 0.6642, 0.8153, 0.7738], ["O", 0.3069, 0.1121, 0.7514], ["Y", 0.1356, 0.0367, 0.7141], ["B", 0.5904, 0.4141, 0.6597], ["O", 0.8475, 0.1601, 0.8886], ["B", 0.4476, 0.1154, 0.9511], ["O", 0.3475, 0.1639, 0.6439], ["O", 0.8461, 0.8, 0.843], ["O", 0.0924, 0.2151, 0.7727]]}, "structure_after_r2scan": {"lattice_angstrom": [[9.228, 5.328, 0.0], [-9.228, 5.328, 0.0], [0.0, 0.0, 44.98]], "sites_fractional": [["Si", 0.0029, 0.4969, 0.6108], ["Si", 0.1694, 0.8355, 0.6068], ["Si", 0.9979, 0.9936, 0.6094], ["Si", 0.1694, 0.3326, 0.61], ["Si", 0.3359, 0.6744, 0.6122], ["Si", 0.3348, 0.1649, 0.6073], ["Si", 0.5066, 0.4985, 0.6094], ["Si", 0.666, 0.8346, 0.6112], ["Si", 0.4972, 0.0057, 0.6095], ["Si", 0.6704, 0.3379, 0.608], ["Si", 0.8411, 0.6725, 0.6087], ["Si", 0.8322, 0.1645, 0.6091], ["C", 0.1674, 0.6651, 0.5957], ["C", 0.3349, 0.0017, 0.5935], ["C", 0.1665, 0.1645, 0.5962], ["C", 0.3385, 0.5038, 0.598], ["C", 0.5011, 0.8386, 0.5966], ["C", 0.5011, 0.3328, 0.5943], ["C", 0.6695, 0.6679, 0.5965], ["C", 0.8336, 0.9981, 0.5957], ["C", 0.6664, 0.1687, 0.5956], ["C", 0.8384, 0.5028, 0.5959], ["C", 0.0029, 0.8346, 0.5934], ["C", 0.0023, 0.3321, 0.5957], ["Si", 0.1666, 0.6656, 0.5537], ["Si", 0.3339, 0.0002, 0.5524], ["Si", 0.1659, 0.1657, 0.5536], ["Si", 0.3344, 0.5013, 0.5544], ["Si", 0.5, 0.8346, 0.5541], ["Si", 0.5, 0.3332, 0.5528], ["Si", 0.6671, 0.6671, 0.5539], ["Si", 0.8332, 0.9992, 0.5538], ["Si", 0.6661, 0.1665, 0.5535], ["Si", 0.8349, 0.5008, 0.5536], ["Si", 0.0001, 0.8335, 0.5526], ["Si", 0.0007, 0.3334, 0.5537], ["C", 0.1667, 0.5, 0.5394], ["C", 0.3333, 0.8333, 0.5394], ["C", 0.1667, 1.0, 0.5394], ["C", 0.3333, 0.3333, 0.5394], ["C", 0.5, 0.6667, 0.5394], ["C", 0.5, 0.1667, 0.5394], ["C", 0.6667, 0.5, 0.5394], ["C", 0.8333, 0.8333, 0.5394], ["C", 0.6667, 1.0, 0.5394], ["C", 0.8333, 0.3333, 0.5394], ["C", 0.0, 0.6667, 0.5394], ["C", 0.0, 0.1667, 0.5394], ["Si", 0.1667, 0.5, 0.4973], ["Si", 0.3333, 0.8333, 0.4973], ["Si", 0.1667, 1.0, 0.4973], ["Si", 0.3333, 0.3333, 0.4973], ["Si", 0.5, 0.6667, 0.4973], ["Si", 0.5, 0.1667, 0.4973], ["Si", 0.6667, 0.5, 0.4973], ["Si", 0.8333, 0.8333, 0.4973], ["Si", 0.6667, 1.0, 0.4973], ["Si", 0.8333, 0.3333, 0.4973], ["Si", 0.0, 0.6667, 0.4973], ["Si", 0.0, 0.1667, 0.4973], ["C", 0.1667, 0.6667, 0.4833], ["C", 0.3333, 0.0, 0.4833], ["C", 0.1667, 0.1667, 0.4833], ["C", 0.3333, 0.5, 0.4833], ["C", 0.5, 0.8333, 0.4833], ["C", 0.5, 0.3333, 0.4833], ["C", 0.6667, 0.6667, 0.4833], ["C", 0.8333, 0.0, 0.4833], ["C", 0.6667, 0.1667, 0.4833], ["C", 0.8333, 0.5, 0.4833], ["C", 0.0, 0.8333, 0.4833], ["C", 0.0, 0.3333, 0.4833], ["Si", 0.1667, 0.6667, 0.4413], ["Si", 0.3333, 0.0, 0.4413], ["Si", 0.1667, 0.1667, 0.4413], ["Si", 0.3333, 0.5, 0.4413], ["Si", 0.5, 0.8333, 0.4413], ["Si", 0.5, 0.3333, 0.4413], ["Si", 0.6667, 0.6667, 0.4413], ["Si", 0.8333, 0.0, 0.4413], ["Si", 0.6667, 0.1667, 0.4413], ["Si", 0.8333, 0.5, 0.4413], ["Si", 0.0, 0.8333, 0.4413], ["Si", 0.0, 0.3333, 0.4413], ["C", 1.0, 0.5, 0.4274], ["C", 0.1667, 0.8333, 0.4274], ["C", 0.0, 0.0, 0.4274], ["C", 0.1667, 0.3333, 0.4274], ["C", 0.3333, 0.6667, 0.4274], ["C", 0.3333, 0.1667, 0.4274], ["C", 0.5, 0.5, 0.4274], ["C", 0.6667, 0.8333, 0.4274], ["C", 0.5, 1.0, 0.4274], ["C", 0.6667, 0.3333, 0.4274], ["C", 0.8333, 0.6667, 0.4274], ["C", 0.8333, 0.1667, 0.4274], ["Si", 1.0, 0.5, 0.3853], ["Si", 0.1667, 0.8333, 0.3853], ["Si", 0.0, 0.0, 0.3853], ["Si", 0.1667, 0.3333, 0.3853], ["Si", 0.3333, 0.6667, 0.3853], ["Si", 0.3333, 0.1667, 0.3853], ["Si", 0.5, 0.5, 0.3853], ["Si", 0.6667, 0.8333, 0.3853], ["Si", 0.5, 1.0, 0.3853], ["Si", 0.6667, 0.3333, 0.3853], ["Si", 0.8333, 0.6667, 0.3853], ["Si", 0.8333, 0.1667, 0.3853], ["C", 0.1667, 0.6667, 0.3713], ["C", 0.3333, 0.0, 0.3713], ["C", 0.1667, 0.1667, 0.3713], ["C", 0.3333, 0.5, 0.3713], ["C", 0.5, 0.8333, 0.3713], ["C", 0.5, 0.3333, 0.3713], ["C", 0.6667, 0.6667, 0.3713], ["C", 0.8333, 0.0, 0.3713], ["C", 0.6667, 0.1667, 0.3713], ["C", 0.8333, 0.5, 0.3713], ["C", 0.0, 0.8333, 0.3713], ["C", 0.0, 0.3333, 0.3713], ["H", 0.1667, 0.6667, 0.3475], ["H", 0.3333, 0.0, 0.3475], ["H", 0.1667, 0.1667, 0.3475], ["H", 0.3333, 0.5, 0.3475], ["H", 0.5, 0.8333, 0.3475], ["H", 0.5, 0.3333, 0.3475], ["H", 0.6667, 0.6667, 0.3475], ["H", 0.8333, 0.0, 0.3475], ["H", 0.6667, 0.1667, 0.3475], ["H", 0.8333, 0.5, 0.3475], ["H", 0.0, 0.8333, 0.3475], ["H", 0.0, 0.3333, 0.3475], ["Si", 0.9956, 0.4943, 0.0013], ["Si", 0.1639, 0.8251, 0.9993], ["Si", 0.0017, 0.9997, 0.9985], ["Si", 0.1696, 0.3341, 0.0012], ["Si", 0.3272, 0.6671, 0.001], ["Si", 0.333, 0.1601, 0.0005], ["Si", 0.4916, 0.4969, 0.0019], ["Si", 0.6631, 0.8315, 0.9985], ["Si", 0.4956, 0.9996, 0.0004], ["Si", 0.6656, 0.3357, 0.0004], ["Si", 0.8231, 0.6641, 0.9964], ["Si", 0.8354, 0.1709, 0.0012], ["C", 0.1601, 0.661, 0.0151], ["C", 0.3287, 0.9942, 0.0147], ["C", 0.1683, 0.1656, 0.0133], ["C", 0.3302, 0.5019, 0.0153], ["C", 0.4982, 0.8341, 0.0131], ["C", 0.4974, 0.3314, 0.0139], ["C", 0.6607, 0.6648, 0.0136], ["C", 0.8323, 0.0004, 0.0126], ["C", 0.6658, 0.1673, 0.0134], ["C", 0.8313, 0.5009, 0.0131], ["C", 0.9967, 0.8297, 0.0115], ["C", 0.0013, 0.3316, 0.0149], ["Si", 0.165, 0.6655, 0.0564], ["Si", 0.3319, 0.9984, 0.0562], ["Si", 0.1671, 0.166, 0.0557], ["Si", 0.3328, 0.5008, 0.0567], ["Si", 0.4998, 0.8335, 0.0556], ["Si", 0.4997, 0.333, 0.0561], ["Si", 0.6657, 0.6665, 0.0556], ["Si", 0.8331, 0.9999, 0.0554], ["Si", 0.6666, 0.1666, 0.0559], ["Si", 0.8331, 0.5011, 0.0555], ["Si", 0.9992, 0.8321, 0.0547], ["Si", 0.0006, 0.333, 0.0566], ["C", 0.1667, 0.5, 0.0699], ["C", 0.3333, 0.8333, 0.0699], ["C", 0.1667, 1.0, 0.0699], ["C", 0.3333, 0.3333, 0.0699], ["C", 0.5, 0.6667, 0.0699], ["C", 0.5, 0.1667, 0.0699], ["C", 0.6667, 0.5, 0.0699], ["C", 0.8333, 0.8333, 0.0699], ["C", 0.6667, 1.0, 0.0699], ["C", 0.8333, 0.3333, 0.0699], ["C", 0.0, 0.6667, 0.0699], ["C", 0.0, 0.1667, 0.0699], ["Si", 0.1667, 0.5, 0.112], ["Si", 0.3333, 0.8333, 0.112], ["Si", 0.1667, 1.0, 0.112], ["Si", 0.3333, 0.3333, 0.112], ["Si", 0.5, 0.6667, 0.112], ["Si", 0.5, 0.1667, 0.112], ["Si", 0.6667, 0.5, 0.112], ["Si", 0.8333, 0.8333, 0.112], ["Si", 0.6667, 1.0, 0.112], ["Si", 0.8333, 0.3333, 0.112], ["Si", 0.0, 0.6667, 0.112], ["Si", 0.0, 0.1667, 0.112], ["C", 0.1667, 0.6667, 0.126], ["C", 0.3333, 0.0, 0.126], ["C", 0.1667, 0.1667, 0.126], ["C", 0.3333, 0.5, 0.126], ["C", 0.5, 0.8333, 0.126], ["C", 0.5, 0.3333, 0.126], ["C", 0.6667, 0.6667, 0.126], ["C", 0.8333, 0.0, 0.126], ["C", 0.6667, 0.1667, 0.126], ["C", 0.8333, 0.5, 0.126], ["C", 0.0, 0.8333, 0.126], ["C", 0.0, 0.3333, 0.126], ["Si", 0.1667, 0.6667, 0.1679], ["Si", 0.3333, 0.0, 0.1679], ["Si", 0.1667, 0.1667, 0.1679], ["Si", 0.3333, 0.5, 0.1679], ["Si", 0.5, 0.8333, 0.1679], ["Si", 0.5, 0.3333, 0.1679], ["Si", 0.6667, 0.6667, 0.1679], ["Si", 0.8333, 0.0, 0.1679], ["Si", 0.6667, 0.1667, 0.1679], ["Si", 0.8333, 0.5, 0.1679], ["Si", 0.0, 0.8333, 0.1679], ["Si", 0.0, 0.3333, 0.1679], ["C", 1.0, 0.5, 0.1818], ["C", 0.1667, 0.8333, 0.1818], ["C", 0.0, 0.0, 0.1818], ["C", 0.1667, 0.3333, 0.1818], ["C", 0.3333, 0.6667, 0.1818], ["C", 0.3333, 0.1667, 0.1818], ["C", 0.5, 0.5, 0.1818], ["C", 0.6667, 0.8333, 0.1818], ["C", 0.5, 1.0, 0.1818], ["C", 0.6667, 0.3333, 0.1818], ["C", 0.8333, 0.6667, 0.1818], ["C", 0.8333, 0.1667, 0.1818], ["Si", 1.0, 0.5, 0.2239], ["Si", 0.1667, 0.8333, 0.2239], ["Si", 0.0, 0.0, 0.2239], ["Si", 0.1667, 0.3333, 0.2239], ["Si", 0.3333, 0.6667, 0.2239], ["Si", 0.3333, 0.1667, 0.2239], ["Si", 0.5, 0.5, 0.2239], ["Si", 0.6667, 0.8333, 0.2239], ["Si", 0.5, 1.0, 0.2239], ["Si", 0.6667, 0.3333, 0.2239], ["Si", 0.8333, 0.6667, 0.2239], ["Si", 0.8333, 0.1667, 0.2239], ["C", 0.1667, 0.6667, 0.2379], ["C", 0.3333, 0.0, 0.2379], ["C", 0.1667, 0.1667, 0.2379], ["C", 0.3333, 0.5, 0.2379], ["C", 0.5, 0.8333, 0.2379], ["C", 0.5, 0.3333, 0.2379], ["C", 0.6667, 0.6667, 0.2379], ["C", 0.8333, 0.0, 0.2379], ["C", 0.6667, 0.1667, 0.2379], ["C", 0.8333, 0.5, 0.2379], ["C", 0.0, 0.8333, 0.2379], ["C", 0.0, 0.3333, 0.2379], ["H", 0.1667, 0.6667, 0.2617], ["H", 0.3333, 0.0, 0.2617], ["H", 0.1667, 0.1667, 0.2617], ["H", 0.3333, 0.5, 0.2617], ["H", 0.5, 0.8333, 0.2617], ["H", 0.5, 0.3333, 0.2617], ["H", 0.6667, 0.6667, 0.2617], ["H", 0.8333, 0.0, 0.2617], ["H", 0.6667, 0.1667, 0.2617], ["H", 0.8333, 0.5, 0.2617], ["H", 0.0, 0.8333, 0.2617], ["H", 0.0, 0.3333, 0.2617], ["O", 0.4986, 0.7378, 0.9062], ["B", 0.6197, 0.3252, 0.9353], ["Y", 0.1926, 0.7762, 0.822], ["O", 0.2169, 0.8956, 0.8661], ["B", 0.3173, 0.4304, 0.9494], ["O", 0.6627, 0.4356, 0.9162], ["O", 0.4549, 0.48, 0.9652], ["B", 0.2815, 0.0574, 0.7825], ["O", 0.6533, 0.8305, 0.6469], ["O", 0.0127, 0.8229, 0.6863], ["O", 0.6271, 0.8756, 0.8631], ["O", 0.5762, 0.0407, 0.7221], ["B", 0.9438, 0.0943, 0.7854], ["O", 0.1799, 0.8038, 0.9636], ["Y", 0.8454, 0.0039, 0.9366], ["O", 0.2926, 0.5104, 0.7022], ["O", 0.8194, 0.0866, 0.7749], ["B", 0.3043, 0.6251, 0.7174], ["Y", 0.2048, 0.2182, 0.8208], ["O", 0.0104, 0.4892, 0.6475], ["O", 0.2011, 0.3906, 0.7948], ["O", 0.0794, 0.567, 0.8587], ["B", 0.8719, 0.6483, 0.8353], ["Y", 0.6001, 0.3563, 0.8694], ["O", 0.2632, 0.408, 0.8573], ["O", 0.6655, 0.336, 0.9639], ["Y", 0.5008, 0.1987, 0.7294], ["B", 0.154, 0.9644, 0.872], ["O", 0.6687, 0.3546, 0.6445], ["O", 0.5149, 0.503, 0.8749], ["O", 0.1926, 0.9738, 0.8044], ["B", 0.5286, 0.2119, 0.7989], ["O", 0.1255, 0.1991, 0.7044], ["O", 0.9735, 0.3683, 0.8095], ["O", 0.0822, 0.0294, 0.8752], ["O", 0.9097, 0.5291, 0.7397], ["Y", 0.1349, 0.6892, 0.6732], ["O", 0.3736, 0.2655, 0.8565], ["O", 0.2048, 0.6885, 0.92], ["O", 0.3914, 0.1977, 0.795], ["O", 0.8695, 0.6976, 0.645], ["B", 0.9606, 0.8306, 0.6591], ["O", 0.0065, 0.012, 0.9627], ["O", 0.5798, 0.7973, 0.7233], ["O", 0.756, 0.2817, 0.7241], ["O", 0.3461, 0.8124, 0.7789], ["O", 0.5217, 0.4722, 0.6465], ["B", 0.9381, 0.4803, 0.8603], ["B", 0.381, 0.3971, 0.8644], ["O", 0.7994, 0.0952, 0.7015], ["B", 0.6159, 0.8127, 0.8905], ["O", 0.5188, 0.1854, 0.9251], ["O", 0.1627, 0.5886, 0.7925], ["B", 0.6062, 0.7101, 0.741], ["B", 0.7206, 0.1391, 0.7156], ["Y", 0.2779, 0.5974, 0.8867], ["O", 0.7491, 0.8324, 0.9009], ["O", 0.3083, 0.7446, 0.7066], ["Y", 0.8617, 0.942, 0.8557], ["Y", 0.3328, 0.3444, 0.6811], ["O", 0.3549, 0.1487, 0.9639], ["B", 0.5283, 0.4532, 0.742], ["B", 0.11, 0.4427, 0.8003], ["O", 0.5918, 0.9524, 0.8183], ["B", 0.3828, 0.0704, 0.6613], ["O", 0.3536, 0.0603, 0.6906], ["B", 0.8914, 0.2629, 0.8932], ["B", 0.5228, 0.8603, 0.841], ["O", 0.8564, 0.2006, 0.9628], ["B", 0.8954, 0.4072, 0.7287], ["Y", 0.539, 0.8727, 0.6798], ["O", 0.1732, 0.3237, 0.6463], ["O", 0.4734, 0.0206, 0.6477], ["Y", 0.582, 0.9211, 0.7648], ["O", 0.9275, 0.8372, 0.7482], ["O", 0.8216, 0.16, 0.6444], ["O", 0.3819, 0.766, 0.8458], ["O", 0.989, 0.9617, 0.6459], ["O", 0.6676, 0.8363, 0.9621], ["O", 0.9843, 0.4646, 0.9647], ["B", 0.2721, 0.6718, 0.7723], ["O", 0.0106, 0.3912, 0.7201], ["O", 0.6102, 0.2727, 0.8241], ["Y", 0.7644, 0.1903, 0.8125], ["O", 0.4893, 0.0191, 0.9636], ["O", 0.9477, 0.6628, 0.8103], ["O", 0.579, 0.1493, 0.7792], ["O", 0.7874, 0.6539, 0.9615], ["O", 0.6057, 0.4121, 0.7588], ["O", 0.2918, 0.5996, 0.7491], ["Y", 0.9836, 0.2703, 0.6759], ["Y", 0.6109, 0.6148, 0.9286], ["O", 0.6008, 0.5887, 0.7287], ["O", 0.8608, 0.3291, 0.869], ["O", 0.3354, 0.6986, 0.6481], ["O", 0.1786, 0.8513, 0.6424], ["O", 0.9513, 0.0868, 0.8174], ["O", 0.387, 0.3525, 0.7345], ["O", 0.3103, 0.6709, 0.965], ["O", 0.5509, 0.3594, 0.6887], ["O", 0.937, 0.3471, 0.9187], ["O", 0.1892, 0.3493, 0.9646], ["B", 0.9288, 0.3401, 0.9491], ["O", 0.333, 0.4655, 0.9212], ["Y", 0.8197, 0.637, 0.7653], ["Y", 0.1724, 0.3434, 0.743], ["B", 0.2293, 0.7201, 0.9485], ["O", 0.8367, 0.5246, 0.854], ["O", 0.6301, 0.7378, 0.7706], ["O", 0.2833, 0.0405, 0.753], ["Y", 0.09, 0.9839, 0.7222], ["B", 0.5899, 0.3988, 0.6604], ["O", 0.8695, 0.1283, 0.8914], ["B", 0.4474, 0.1093, 0.9511], ["O", 0.3461, 0.1596, 0.6446], ["O", 0.8255, 0.7377, 0.8439], ["O", 0.0677, 0.1328, 0.7703]]}, "definitions": "The barrier for holes is the channel's valence edge less the insulator's, and that for electrons is the insulator's conduction edge less the channel's. By our own rule, the glass's valence edge passes over one filled level for every 20 anions, which in oxides usually puts it 0.2 to 0.7 eV under the highest, and with nitrogen can put it further. Its conduction edge passes over up to as many empty levels that are spread over fewer than ten atoms.", "run_times": ["r²SCAN and HSE06 on the channel's crystal (8 atoms): 8 s on 16 vCPUs (Intel Xeon).", "melt, quench and vibrations of the glass with PET-MAD, 6 runs (120 atoms): 2,183 to 2,695 s each on 4 vCPUs (AMD EPYC).", "r²SCAN relaxation of the glass in the DFT code, 6 runs (120 atoms): 312 to 987 s each on 16 vCPUs (Intel Xeon).", "levels of the glass in the DFT code, once with HSE06 and twice with dielectric-dependent PBE0, 6 runs (120 atoms): 339 to 738 s each on 16 vCPUs (Intel Xeon).", "melt and quench of the insulator on the channel with PET-MAD, 10 runs (285 atoms): 824 to 1,957 s each on 16 vCPUs (AMD EPYC, Intel Xeon).", "r²SCAN relaxation of the stack in the DFT code, 10 runs (381 atoms): 216 to 492 s each on 16 vCPUs (Intel Xeon)."]}